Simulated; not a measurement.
{"formula": "Cs2Hg3I8·H2O", "space_group": "Cm", "property": "large polarons", "method": {"name": "r²SCAN+rVV10, by Fröhlich's model and Feynman's solution of it, from the band masses, the Born charges and the vibrations at Γ, with the response to a field in r²SCAN", "program": "dft", "known_error": "In our tests on six simple semiconductors and halides, the electrons' coupling lay within 20% of the value that follows from measurements in five (listed by Devreese, arXiv:cond-mat/0004497) and was half of it in CuCl (whose measured phonon we took from memory), and holes, edges of d or f bands and compounds of Pb, Bi or Po weren't tested."}, "notes": ["Spin–orbit coupling is left out. Where an edge is made of the levels of Hg or I, other than s levels, it can change that carrier's mass severalfold, and the other values change with the mass.", "Masses are in electron masses, at the polar phonons' energy from each band edge, and α is the Fröhlich coupling. The model leaves out short-range forces, which can trap a carrier whatever its α.", "Here k is in the reciprocal vectors of the cell that is given.", "The remaining notes are on the crystal's structure and ground state.", "The gap of a halide in r²SCAN+rVV10 is typically 25 to 35% too narrow, by our tests.", "With spin–orbit coupling a gap in r²SCAN+rVV10 is usually too narrow, so it needn't be nearer the real one than the gap without."], "caution": "Some of these results are doubtful; see the notes after them.", "structure": {"cell": {"a": 7.401, "b": 21.71, "c": 7.627, "beta": 107.65}, "sites": [["Cs", "4b", 0, 0.1235, 0], ["Hg", "2a", 0.2378, 0, 0.5642], ["Hg", "4b", 0.3556, 0.1955, 0.6394], ["O", "2a", 0.8173, 0, 0.8069], ["H", "2a", 0.6923, 0, 0.8232], ["H", "2a", 0.7929, 0, 0.6747], ["I", "2a", 0.3709, 0, 0.9392], ["I", "2a", 0.8806, 0, 0.3261], ["I", "4b", 0.0091, 0.3045, 1.0119], ["I", "4b", 0.4544, 0.0976, 0.444], ["I", "4b", 0.4495, 0.3103, 0.4946]], "relaxed_in": "r²SCAN+rVV10", "starting_structure": "a measured one from the Crystallography Open Database"}, "values": {"electron_frohlich_coupling": null, "electron_polaron_binding_meV": null, "electron_polaron_mass_m_e": null, "hole_frohlich_coupling": null, "hole_polaron_binding_meV": null, "hole_polaron_mass_m_e": null, "mean_longitudinal_polar_phonon_meV": null}, "ground_state": {"method": "r²SCAN+rVV10", "program": "dft", "energy_above_hull_meV_per_atom": 0, "magnetic_order": "none"}, "notes_on_the_results": {"notes": ["A polar vibration is so soft that the coupling depends on small errors in the forces. The lowest polar one lies at 15 cm⁻¹, and its kinetic energy is 44% I, 31% Cs and 22% Hg. Adding (2.5 meV)² to the square of each vibration's energy changes the coupling by more than our limit of 8%.", "ε∞ is 4.29 and ε₀ is 9.12, and 1/ε∞ − 1/ε₀, as a mean over directions, is 0.121. The longitudinal polar modes that screen most lie between 4 and 20 meV. One mean stands for them only roughly. Of all this, only ε∞ counts as a value.", "Electrons, at Γ: the conductivity mass is 0.31, and α uses ⟨√m⟩² = 0.32. Summed over the polar modes, α is 2.71, and with a mean phonon of 10 meV the length √(ħ/2mω) is 34.6 Å. The polaron is bound by 28.2 meV, and its mass is 0.54. None of these numbers for the electrons counts as a value, since they rest on that soft vibration.", "Holes, at Γ: the conductivity mass is 0.72, and α uses ⟨√m⟩² = 0.96, over 2 bands. Summed over the polar modes, α is 4.55, and with a mean phonon of 10 meV the length √(ħ/2mω) is 19.9 Å. The polaron is bound by 48.7 meV, and its mass is 6.7. With the band's anisotropy, the coupling is taken to add to the polaron's mass as α = 6.45 would in a round band. The bands' mixing, which is left out, would make the polaron heavier. By direction and band, the masses run from about 0.27 to 6.2 or more, so one mass stands for them only roughly. The polaron's mass is unsure, since at so strong a coupling it rises steeply with any error in α, and the carrier may trap itself. Another valley at a point near k = (0.19, 1, −0.21), 0.06 eV further from the gap, is left out. None of these numbers for the holes counts as a value, since they rest on that soft vibration.", "The lowest vibration at Γ, at 15 cm⁻¹, is too near zero to tell whether the crystal would distort."]}, "run_times": {"this_property": ["r²SCAN+rVV10 finite-difference Γ-point phonons with their ground state (16 atoms, 36 k-points): 9.2 min on 16 vCPUs (AMD EPYC).", "r²SCAN DFPT permittivity and Born charges with their ground state (16 atoms, 36 k-points, further k-points of its own for the field's response): 68 s on 16 vCPUs (AMD EPYC).", "r²SCAN+rVV10 single point with band energies, 3 runs (16 atoms, 20 k-points): from 9 s (bands at 10 k-points) to 36 s (bands at 105 k-points) on 16 vCPUs (AMD EPYC), summing to 58 s.", "Together these used 3.0 vCPU-hours."]}}